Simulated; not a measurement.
{"material": "amorphous Si₄₂B₃₇Al₂₁ oxynitride with 47% N", "family": "silicate glasses and oxynitrides", "design": {"base": "Si", "second": "Al", "second_percent": 21, "third": "B", "third_percent": 37, "fourth": null, "fourth_percent": 0, "nitrogen": 47}, "nominal_atomic_percent": {"Al": 8.81, "B": 15.52, "N": 27.29, "O": 30.77, "Si": 17.61}, "method": "The learned potential PET-MAD-S 1.6 cooled 6 melts of about 99 atoms (starting temperature 3900 to 4200 K) at 110 to 120 K/ps, with its pressure corrected to DFT's, to 45% of their starting temperature, and then to 300 K in a few ps. r²SCAN+rVV10 then relaxed each glass's atoms and volume at 0 K. Springs kept the hot anions from pairing. So fast a quench leaves more disorder than a real glass has, and the composition may really crystallise or unmix. VASP then calculated the cells in r²SCAN+rVV10 at one k-point, without spin. A cell counts as relaxed if no force is over 0.15 eV/Å. A learned potential proposes how the ions follow a strain or a field, and directions in which it slides are pinned. That can leave one cell's modulus a fifth too high. The moduli are Voigt's averages, an upper bound. Neighbours are counted within 1.32 times the cation's usual distance to its three nearest anions, and their means are over the cations. The mean bond length averages each kind of bond's median. The formation energy is from the elements' crystals and molecules, whose runs had their own cutoff and k-meshes, with no correction. The electrons' responses are plain r²SCAN's. The spectrum is of independent electrons on a finer mesh, with the empty bands raised by HSE06's shift. Tauc's line is fitted where α is 30,000 to 200,000 per cm, and no gap is given where it ends well below the cells' lowest transitions. The index is at 633 nm, from ε∞ in a finite field, with that spectrum's dispersion.", "check_against_measurements": {"summary": "Against measurements on dense films and bulk glasses of oxides and oxynitrides, this method's mean error, and its root-mean-square error in a change, were: density 1% low and 5% (45 cases); Young's modulus 18% low and 21% (29 cases); index 1% high and 3% (34 cases); dielectric constant κ 3% low and 37% (76 cases); Tauc gap 13% low and 23% (31 cases, and 1 with no value). Over amorphous materials of all sorts, they were 1% high and 2% for 50 bond lengths, and 1% high and 13% for 53 coordination numbers. No formation energy or thermal conductivity was compared.", "properties": {"density": {"bar": "met", "least_change_taken_as_resolved": "12%"}, "Young's modulus": {"bar": "missed, with an error in a change of 21% (23% among films), against a bar of 11% and 64% for predicting no change", "least_change_taken_as_resolved": "26%"}, "refractive index": {"bar": "missed, with an error in a change of 4.1% among films, against a bar of 3.5% and 19% for predicting no change", "least_change_taken_as_resolved": "7%"}, "dielectric constant κ": {"bar": "missed, with an error in a change of 37% (45% among films), against a bar of 15% and 90% for predicting no change", "least_change_taken_as_resolved": "57%"}, "Tauc gap": {"bar": "missed, with an error in a change of 23%, against a bar of 9% and 39% for predicting no change", "least_change_taken_as_resolved": "26%"}, "mean bond length": {"bar": "missed, with an error in a change of 2.7% among films, against a bar of 2% and 22% for predicting no change", "least_change_taken_as_resolved": "4%"}, "mean coordination number": {"bar": "missed, with an error in a change of 13% (15% among films), against a bar of 10% and 69% for predicting no change", "least_change_taken_as_resolved": "17%"}}}, "caution": "Some of these results are doubtful; see the notes after them.", "density_g_per_cm3": {"mean": 2.55, "standard_error": 0.043, "cells": 6}, "youngs_modulus_gpa": {"mean": 126.412, "standard_error": 7.882, "cells": 6}, "refractive_index": {"mean": 1.739, "standard_error": 0.015, "cells": 4}, "static_dielectric_constant": {"mean": 6.026, "standard_error": 0.148, "cells": 4}, "tauc_gap_ev": {"mean": 4.941, "standard_error": 0.099, "cells": 4}, "mean_coordination": {"mean": 3.663, "standard_error": 0.033, "cells": 6}, "mean_bond_length_angstrom": {"mean": 1.643, "standard_error": 0.003, "cells": 6}, "formation_energy_ev_per_atom": {"mean": -1.917, "standard_error": 0.01, "cells": 6}, "reuss_lower_bound_on_youngs_modulus_gpa": 109.181, "neighbours": {"Al": {"N": {"number": 1.846, "median_distance_angstrom": 1.859}, "O": {"number": 2.365, "median_distance_angstrom": 1.814}}, "B": {"N": {"number": 1.902, "median_distance_angstrom": 1.451}, "O": {"number": 1.076, "median_distance_angstrom": 1.38}}, "N": {"Al": {"number": 0.593, "median_distance_angstrom": 1.859}, "B": {"number": 1.08, "median_distance_angstrom": 1.451}, "Si": {"number": 1.389, "median_distance_angstrom": 1.732}}, "O": {"Al": {"number": 0.672, "median_distance_angstrom": 1.814}, "B": {"number": 0.541, "median_distance_angstrom": 1.38}, "Si": {"number": 1.06, "median_distance_angstrom": 1.633}}, "Si": {"N": {"number": 2.143, "median_distance_angstrom": 1.732}, "O": {"number": 1.848, "median_distance_angstrom": 1.633}}}, "spectrum": {"note": "Near and below the gap it includes the defect states that so fast a quench leaves.", "photon_energy_ev": [3.9, 4.4, 4.9, 5.4, 5.9, 6.4, 6.9, 7.4, 7.9], "epsilon_2": [0.0, 0.009, 0.012, 0.07, 0.297, 0.596, 0.945, 1.301, 1.695]}, "notes_on_the_results": {"known_limit": "Over the 6 cells of amorphous Si₄₂B₃₇Al₂₁ oxynitride with 47% N, 6 of the 92 B atoms have only two neighbours. The learned potential's fast quench often leaves such atoms, so boron's coordination here, and the properties that depend on it, needn't be a real glass's.", "remarks": ["HSE06's highest filled and lowest empty levels at Γ, which may be a defect's, lie 4.05, 5.04, 5.02, 4.21 eV apart in the cells. It puts the six levels on each side of the gap 0.94 eV further apart, on average, than r²SCAN does.", "Tauc's line is fitted to the cells' mean r²SCAN spectrum of independent electrons, raised by that much, where α is 30,000 to 200,000 cm⁻¹. α first reaches 10,000 cm⁻¹ at 5.45 eV and 100,000 cm⁻¹ at 6.45 eV.", "The cells' own indices are 1.711, 1.767, 1.715, 1.761, and those cells' mean density is 2.518 g/cm³."]}, "run_times": ["melt and quench on the learned potential PET-MAD-S 1.6 (with VASP's single points, to correct its pressure), 6 runs (98 to 100 atoms): 7,083 to 8,853 s each on 4 vCPUs (AMD EPYC).", "r²SCAN+rVV10 relaxation in VASP, 6 runs (98 to 100 atoms): 275 to 620 s each on 16 vCPUs (AMD EPYC, Intel Xeon).", "r²SCAN response to a field in VASP, 4 runs (98 to 100 atoms): 802 to 1,336 s each on 16 vCPUs (AMD EPYC).", "r²SCAN+rVV10 force constants in VASP, 4 runs (98 to 100 atoms): 413 to 585 s each on 16 vCPUs (AMD EPYC).", "r²SCAN+rVV10 elastic constants in VASP, 6 runs (98 to 100 atoms): 488 to 1,111 s each on 16 vCPUs (AMD EPYC, Intel Xeon).", "HSE06 levels in VASP, 4 runs (98 to 100 atoms): 80 to 176 s each on 16 vCPUs (AMD EPYC, Intel Xeon).", "r²SCAN optical spectrum in VASP, 4 runs (98 to 100 atoms): 319 to 733 s each on 16 vCPUs (AMD EPYC, Intel Xeon)."]}